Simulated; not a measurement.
{"pair": "Cr–Cr", "atomic_numbers": [24, 24], "series": ["Short-range repulsion between Cr and another atom", "Short-range repulsion between two atoms of one element"], "about": "The energy of two neutral atoms as they're pushed together, over that of the separate atoms in the same method. It sets how an ion scatters and slows in plasma etching, sputtering and implantation. Each value is that of the lowest electronic state found with the nuclei at rest. A real collision can be too fast to stay in that state, and can eject electrons, and in a solid the neighbours change the last few eV.", "method": "All-electron calculations in PySCF, spin-unrestricted, with scalar relativity (spin-free X2C), Gaussian nuclei, density fitting and no spin–orbit coupling. The basis is Dyall's uncontracted all-electron triple-zeta one, to which we added even-tempered diffuse functions, and d and f functions in its gaps. It has no counterpoise correction. Of the functionals, r²SCAN is the main one, and only ωB97M-V has a term for dispersion.", "search": "At each distance r²SCAN searched the spins and the numbers of filled σ, π, δ and φ orbitals, in the like double-zeta basis, with real orbitals and the symmetry C2v. It moved one electron at a time, tried the neighbouring distances' configurations and orbitals, and tried opposite spins on the two atoms. The other methods ranked up to twelve of its configurations within 2 eV of its lowest, in that basis. Its own lowest few and each of theirs were then run in the triple-zeta basis, where each method gives its lowest. They all start from r²SCAN's orbitals, so they can miss a state that it puts higher or lacks, as where Hartree–Fock would part the two spins further, or slide into another of the same symmetry. No solution's stability was tested, so one may be a saddle point, and too high. For each free atom, up to eight within 2 eV were run in every method. A d-block atom was also run from every high-spin filling of its s and d orbitals, and of their hybrids. Under about 100 eV, Hartree–Fock then made a like search of its own for the pair, and gives the lower of its two results. MP2 and CCSD(T) weren't run on that search's states.", "correlated_methods": "CCSD(T) is unrestricted MP2 in the triple-zeta basis, plus the difference between CCSD(T) and MP2 in the double-zeta one, without its highest empty orbitals. For the pair it's the lowest over the configurations that are lowest in r²SCAN, ωB97M-V or MP2. A run with an amplitude over 0.6 has broken down, and isn't counted, for the pair or for an atom. CCSD(T) also needs the same Hartree–Fock determinant in both bases. So under 100 eV it isn't given where a jump in the difference between their MP2 correlation energies suggests otherwise, as at about 0.2% of points. MP2 and CCSD(T) correlate the outer 28 of the 48 electrons, and are given only at distances where a gap still lies between those and the rest. In MP2 tests of four heavy pairs that freeze shallow shells, that raised the repulsion by up to 4% at 20 to 110 eV, and by up to 16% at a few eV.", "formulas": "ZBL, Kr–C and Molière aren't calculations of this pair. They're the general screened Coulomb formulas that simulators of sputtering and implantation use, with the last two on Firsov's screening length, as in SDTrimSP's manual (Mutzke et al., report IPP 2019-02).", "numerical_checks": "A sample of 89 pairs was searched again, about twice as widely. Atoms with open d shells are the hardest to search, and there is one such atom in 39 of those pairs, and two in 14. Of the sample's 1845 distances, the second search was over 0.05 eV lower at 5 (at worst by 0.08 eV, for Mg–La at 2.2 Å, or 4% of its energy of 2.11 eV), and the first at 4 (at worst by 0.12 eV, for Br–Zr at 2 Å, or 7.1% of its energy of -1.67 eV). At 24 test geometries of 12 pairs, a much finer grid, exact integrals on the same density, and dropping fewer nearly dependent functions each moved r²SCAN's repulsion by at most 0.004 eV, and at most 0.7%.", "lab_check": "This sort of pair hasn't been checked against measurements, which we have only for pairs of noble gases. Pairs of noble gases missed our check against 26 curves of 14 pairs, which were fitted to the scattering of fast beams between 1954 and 1974, and mostly come from one review (Leonas, Sov. Phys. Usp. 15, 266 (1973)). At the middles of those curves, from 0.4 to 78 eV, r²SCAN's closest approach is off by a mean 5.4% (the mark was 5%, the signed mean is +3.7% and the worst 13%), CCSD(T)'s by 5.4% and the ZBL formula's by 9.7%. In its changes between pairs, of a mean 0.61 Å, r²SCAN is off by 21% (the mark was a third), with the right sign in 219 of the 222 over 0.1 Å.", "doubts": ["Some of these results are doubtful; see the notes after them."], "free_atoms_in_r²SCAN": {"Cr": {"spin": 6, "highest_filled_level_eV": -3.82}}, "energies_eV": [{"distance_Å": 0.2, "r²SCAN": 10713.8, "LDA": 10692.9, "PBE0": 10709.7, "ωB97M-V": 10714.0, "Hartree–Fock": 10723.6, "ZBL": 10507.1, "Kr–C": 10586.0, "Molière": 10259.8}, {"distance_Å": 0.25, "r²SCAN": 6567.5, "LDA": 6549.4, "PBE0": 6563.3, "ωB97M-V": 6566.2, "Hartree–Fock": 6574.7, "MP2": 6570.8, "CCSD(T)": 6571.1, "ZBL": 6503.5, "Kr–C": 6631.4, "Molière": 6551.5}, {"distance_Å": 0.3, "r²SCAN": 4199.8, "LDA": 4185.2, "PBE0": 4196.5, "ωB97M-V": 4198.7, "Hartree–Fock": 4204.0, "MP2": 4201.2, "CCSD(T)": 4201.3, "ZBL": 4258.9, "Kr–C": 4395.0, "Molière": 4466.1}, {"distance_Å": 0.35, "r²SCAN": 2815.5, "LDA": 2803.1, "PBE0": 2812.9, "ωB97M-V": 2814.6, "Hartree–Fock": 2818.8, "MP2": 2816.3, "CCSD(T)": 2816.4, "ZBL": 2908.0, "Kr–C": 3031.1, "Molière": 3187.3}, {"distance_Å": 0.4, "r²SCAN": 1976.7, "LDA": 1966.1, "PBE0": 1974.8, "ωB97M-V": 1976.6, "Hartree–Fock": 1980.3, "MP2": 1977.8, "CCSD(T)": 1978.1, "ZBL": 2051.6, "Kr–C": 2154.4, "Molière": 2350.8}, {"distance_Å": 0.45, "r²SCAN": 1440.9, "LDA": 1431.8, "PBE0": 1439.8, "ωB97M-V": 1441.2, "Hartree–Fock": 1446.8, "MP2": 1442.3, "CCSD(T)": 1442.7, "ZBL": 1486.0, "Kr–C": 1568.4, "Molière": 1776.1}, {"distance_Å": 0.5, "r²SCAN": 1049.1, "LDA": 1040.7, "PBE0": 1048.1, "ωB97M-V": 1048.7, "Hartree–Fock": 1055.4, "MP2": 1048.6, "CCSD(T)": 1050.2, "ZBL": 1099.9, "Kr–C": 1164.6, "Molière": 1366.2}, {"distance_Å": 0.6, "r²SCAN": 527.3, "LDA": 520.9, "PBE0": 526.7, "ωB97M-V": 527.0, "Hartree–Fock": 533.4, "MP2": 525.7, "CCSD(T)": 527.5, "ZBL": 634.3, "Kr–C": 673.6, "Molière": 839.7}, {"distance_Å": 0.7, "r²SCAN": 275.3, "LDA": 270.1, "PBE0": 274.9, "ωB97M-V": 275.0, "Hartree–Fock": 281.4, "MP2": 273.0, "CCSD(T)": 275.2, "ZBL": 385.3, "Kr–C": 409.8, "Molière": 534.4}, {"distance_Å": 0.8, "r²SCAN": 150.3, "LDA": 145.7, "PBE0": 150.1, "ωB97M-V": 150.2, "Hartree–Fock": 157.7, "MP2": 147.2, "CCSD(T)": 150.2, "ZBL": 243.2, "Kr–C": 259.1, "Molière": 348.1}, {"distance_Å": 0.9, "r²SCAN": 84.56, "LDA": 80.21, "PBE0": 84.69, "ωB97M-V": 84.61, "Hartree–Fock": 93.57, "MP2": 80.19, "CCSD(T)": 84.45, "ZBL": 158.2, "Kr–C": 168.7, "Molière": 230.6}, {"distance_Å": 1.0, "r²SCAN": 47.34, "LDA": 43.04, "PBE0": 47.77, "ωB97M-V": 47.61, "Hartree–Fock": 57.99, "MP2": 41.01, "CCSD(T)": 47.1, "ZBL": 105.4, "Kr–C": 112.4, "Molière": 154.7}, {"distance_Å": 1.1, "r²SCAN": 25.36, "LDA": 21.04, "PBE0": 26.1, "ωB97M-V": 25.87, "Hartree–Fock": 37.35, "MP2": 16.38, "CCSD(T)": 24.89, "ZBL": 71.64, "Kr–C": 76.31, "Molière": 104.9}, {"distance_Å": 1.2, "r²SCAN": 12.62, "LDA": 8.305, "PBE0": 13.69, "ωB97M-V": 13.43, "Hartree–Fock": 24.76, "MP2": 1.427, "CCSD(T)": 12.09, "ZBL": 49.57, "Kr–C": 52.52, "Molière": 71.72}, {"distance_Å": 1.3, "r²SCAN": 5.719, "LDA": 1.429, "PBE0": 7.11, "ωB97M-V": 6.864, "Hartree–Fock": 17.04, "MP2": -8.854, "CCSD(T)": 5.039, "ZBL": 34.85, "Kr–C": 36.56, "Molière": 49.38}, {"distance_Å": 1.4, "r²SCAN": 2.372, "LDA": -1.88, "PBE0": 3.794, "ωB97M-V": 3.632, "Hartree–Fock": 12.14, "MP2": -15.53, "CCSD(T)": 2.008, "ZBL": 24.86, "Kr–C": 25.68, "Molière": 34.2}, {"distance_Å": 1.5, "r²SCAN": 0.841, "LDA": -3.132, "PBE0": 2.073, "ωB97M-V": 1.951, "Hartree–Fock": 8.799, "MP2": 3.11, "CCSD(T)": 0.434, "ZBL": 17.97, "Kr–C": 18.17, "Molière": 23.81}, {"distance_Å": 1.6, "r²SCAN": 0.123, "LDA": -3.291, "PBE0": 1.173, "ωB97M-V": 1.062, "Hartree–Fock": 6.442, "MP2": 2.435, "CCSD(T)": -0.187, "ZBL": 13.15, "Kr–C": 12.93, "Molière": 16.65}, {"distance_Å": 1.8, "r²SCAN": -0.402, "LDA": -2.828, "PBE0": 0.248, "ωB97M-V": 0.106, "Hartree–Fock": 3.536, "MP2": 1.187, "CCSD(T)": -0.485, "ZBL": 7.279, "Kr–C": 6.645, "Molière": 8.232}], "closest_approach": {"about": "The turning point of a head-on collision with that energy in the centre-of-mass frame, by interpolating each method's energies.", "values": [{"energy_eV": 1, "distance_Å": {"r²SCAN": 1.485, "LDA": 1.31, "PBE0": 1.624, "ωB97M-V": 1.608, "CCSD(T)": 1.454, "ZBL": 2.575, "Kr–C": 2.391, "Molière": 2.418}, "formulas'_errors_in_%_of_r²SCAN's_distance": {"ZBL": 73.4, "Kr–C": 61.0, "Molière": 62.8}, "of_the_methods_but_Hartree–Fock": {"spread_in_%_of_r²SCAN's_distance": 21.2, "against_ZBL": "all stop the atoms closer together"}}, {"energy_eV": 3, "distance_Å": {"r²SCAN": 1.374, "LDA": 1.27, "PBE0": 1.438, "ωB97M-V": 1.431, "MP2": 1.53, "CCSD(T)": 1.359, "ZBL": 2.127, "Kr–C": 2.045, "Molière": 2.093}, "formulas'_errors_in_%_of_r²SCAN's_distance": {"ZBL": 54.8, "Kr–C": 48.8, "Molière": 52.3}, "of_the_methods_but_Hartree–Fock": {"spread_in_%_of_r²SCAN's_distance": 18.9, "against_ZBL": "all stop the atoms closer together"}}, {"energy_eV": 10, "distance_Å": {"r²SCAN": 1.231, "LDA": 1.183, "PBE0": 1.248, "ωB97M-V": 1.244, "Hartree–Fock": 1.46, "MP2": 1.137, "CCSD(T)": 1.223, "ZBL": 1.691, "Kr–C": 1.677, "Molière": 1.744}, "formulas'_errors_in_%_of_r²SCAN's_distance": {"ZBL": 37.4, "Kr–C": 36.2, "Molière": 41.7}, "of_the_methods_but_Hartree–Fock": {"spread_in_%_of_r²SCAN's_distance": 9.0, "against_ZBL": "all stop the atoms closer together"}}, {"energy_eV": 30, "distance_Å": {"r²SCAN": 1.074, "LDA": 1.053, "PBE0": 1.077, "ωB97M-V": 1.076, "Hartree–Fock": 1.152, "MP2": 1.039, "CCSD(T)": 1.072, "ZBL": 1.344, "Kr–C": 1.356, "Molière": 1.436}, "formulas'_errors_in_%_of_r²SCAN's_distance": {"ZBL": 25.1, "Kr–C": 26.2, "Molière": 33.7}, "of_the_methods_but_Hartree–Fock": {"spread_in_%_of_r²SCAN's_distance": 3.6, "against_ZBL": "all stop the atoms closer together"}}, {"energy_eV": 100, "distance_Å": {"r²SCAN": 0.871, "LDA": 0.863, "PBE0": 0.871, "ωB97M-V": 0.871, "Hartree–Fock": 0.887, "MP2": 0.864, "CCSD(T)": 0.871, "ZBL": 1.013, "Kr–C": 1.03, "Molière": 1.112}, "formulas'_errors_in_%_of_r²SCAN's_distance": {"ZBL": 16.4, "Kr–C": 18.3, "Molière": 27.8}, "of_the_methods_but_Hartree–Fock": {"spread_in_%_of_r²SCAN's_distance": 0.9, "against_ZBL": "all stop the atoms closer together"}}, {"energy_eV": 300, "distance_Å": {"r²SCAN": 0.686, "LDA": 0.684, "PBE0": 0.686, "ωB97M-V": 0.686, "Hartree–Fock": 0.69, "MP2": 0.685, "CCSD(T)": 0.686, "ZBL": 0.753, "Kr–C": 0.767, "Molière": 0.836}, "formulas'_errors_in_%_of_r²SCAN's_distance": {"ZBL": 9.8, "Kr–C": 11.8, "Molière": 21.8}, "of_the_methods_but_Hartree–Fock": {"spread_in_%_of_r²SCAN's_distance": 0.4, "against_ZBL": "all stop the atoms closer together"}}, {"energy_eV": 1000, "distance_Å": {"r²SCAN": 0.507, "LDA": 0.506, "PBE0": 0.507, "ωB97M-V": 0.507, "Hartree–Fock": 0.508, "MP2": 0.507, "CCSD(T)": 0.507, "ZBL": 0.517, "Kr–C": 0.527, "Molière": 0.563}, "formulas'_errors_in_%_of_r²SCAN's_distance": {"ZBL": 1.8, "Kr–C": 3.9, "Molière": 11.0}, "of_the_methods_but_Hartree–Fock": {"spread_in_%_of_r²SCAN's_distance": 0.3, "against_ZBL": "all stop the atoms closer together"}}, {"energy_eV": 3000, "distance_Å": {"r²SCAN": 0.3416, "LDA": 0.3411, "PBE0": 0.3415, "ωB97M-V": 0.3416, "Hartree–Fock": 0.3418, "MP2": 0.3417, "CCSD(T)": 0.3417, "ZBL": 0.3457, "Kr–C": 0.3515, "Molière": 0.3596}, "formulas'_errors_in_%_of_r²SCAN's_distance": {"ZBL": 1.2, "Kr–C": 2.9, "Molière": 5.3}, "of_the_methods_but_Hartree–Fock": {"spread_in_%_of_r²SCAN's_distance": 0.2, "against_ZBL": "all stop the atoms closer together"}}]}, "momentum_transfer_cross_section": {"about": "The classical scattering integral of 1 − cos θ over the impact area, at that energy in the centre-of-mass frame, by our own quadrature. A calculated curve counts only where it's positive, so the pair's attraction is left out. The nuclear stopping is the energy that the moving atom loses to one at rest, integrated over the impact area, and so is that area times half its loss in a head-on collision. It's for the elements' mean masses, and leaves out electronic stopping.", "values": [{"energy_eV": 100, "area_Å²": {"r²SCAN": 2.74, "LDA": 2.7, "PBE0": 2.73, "ωB97M-V": 2.73, "CCSD(T)": 2.74, "ZBL": 3.84, "Kr–C": 3.97, "Molière": 4.57}, "formulas'_errors_in_%_of_r²SCAN's_area": {"ZBL": 40.2, "Kr–C": 44.7, "Molière": 66.7}, "nuclear_stopping": {"Cr on Cr": {"energy_in_the_laboratory_eV": 200, "eV_Å²": {"r²SCAN": 274.0, "ZBL": 384.0}}}}, {"energy_eV": 300, "area_Å²": {"r²SCAN": 1.75, "LDA": 1.74, "PBE0": 1.74, "ωB97M-V": 1.75, "CCSD(T)": 1.75, "ZBL": 2.2, "Kr–C": 2.28, "Molière": 2.7}, "formulas'_errors_in_%_of_r²SCAN's_area": {"ZBL": 25.6, "Kr–C": 30.3, "Molière": 54.2}, "nuclear_stopping": {"Cr on Cr": {"energy_in_the_laboratory_eV": 600, "eV_Å²": {"r²SCAN": 525.0, "ZBL": 659.0}}}}, {"energy_eV": 1000, "area_Å²": {"r²SCAN": 0.987, "LDA": 0.983, "PBE0": 0.985, "ωB97M-V": 0.986, "CCSD(T)": 0.987, "ZBL": 1.08, "Kr–C": 1.12, "Molière": 1.32}, "formulas'_errors_in_%_of_r²SCAN's_area": {"ZBL": 9.6, "Kr–C": 14.0, "Molière": 33.5}, "nuclear_stopping": {"Cr on Cr": {"energy_in_the_laboratory_eV": 2000, "eV_Å²": {"r²SCAN": 987.0, "ZBL": 1080.0}}}}, {"energy_eV": 3000, "area_Å²": {"r²SCAN": 0.499, "LDA": 0.498, "PBE0": 0.499, "ωB97M-V": 0.499, "CCSD(T)": 0.5, "ZBL": 0.511, "Kr–C": 0.53, "Molière": 0.582}, "formulas'_errors_in_%_of_r²SCAN's_area": {"ZBL": 2.3, "Kr–C": 6.2, "Molière": 16.6}, "nuclear_stopping": {"Cr on Cr": {"energy_in_the_laboratory_eV": 6000, "eV_Å²": {"r²SCAN": 1500.0, "ZBL": 1530.0}}}}]}, "electronic_states": {"about": "In r²SCAN. The screening is the energy as a share of the bare nuclei's repulsion. The spin is the excess of electrons with one spin over those with the other, or 2S. Where S² is well over S(S + 1), the determinant mixes several spin states, and its spin needn't be the true ground state's. Other methods' spins are given where their lowest configuration's differs. A dipole is positive if the second atom's end is. The next configuration's energy is over the lowest's, and is given only where one that was run lies within 1 eV. It has to differ in its numbers of σ, π, δ or φ electrons, or of doubly filled orbitals.", "values": [{"distance_Å": 0.2, "screening": 0.258, "electrons": "21 σ, 21 π, 6 δ", "spin": 4, "S²": 6.01, "highest_filled_level_eV": -3.13, "spin_in_other_methods": {"Hartree–Fock": 2}, "next_configuration_eV": 0.18, "starts_tried": 30}, {"distance_Å": 0.25, "screening": 0.198, "electrons": "20 σ, 24 π, 4 δ", "spin": 0, "S²": 0.0, "highest_filled_level_eV": -5.72, "starts_tried": 9}, {"distance_Å": 0.3, "screening": 0.152, "electrons": "20 σ, 24 π, 4 δ", "spin": 0, "S²": 0.0, "highest_filled_level_eV": -5.78, "starts_tried": 10}, {"distance_Å": 0.35, "screening": 0.119, "electrons": "20 σ, 24 π, 4 δ", "spin": 0, "S²": 0.0, "highest_filled_level_eV": -5.38, "next_configuration_eV": 0.17, "starts_tried": 10}, {"distance_Å": 0.4, "screening": 0.0953, "electrons": "21 σ, 23 π, 4 δ", "spin": 2, "S²": 2.02, "highest_filled_level_eV": -4.95, "next_configuration_eV": 0.54, "starts_tried": 16}, {"distance_Å": 0.45, "screening": 0.0782, "electrons": "22 σ, 22 π, 4 δ", "spin": 2, "S²": 2.01, "highest_filled_level_eV": -5.14, "starts_tried": 15}, {"distance_Å": 0.5, "screening": 0.0632, "electrons": "24 σ, 20 π, 4 δ", "spin": 0, "S²": 0.0, "highest_filled_level_eV": -3.87, "spin_in_other_methods": {"Hartree–Fock": 4}, "next_configuration_eV": 0.05, "starts_tried": 15}, {"distance_Å": 0.6, "screening": 0.0381, "electrons": "24 σ, 20 π, 4 δ", "spin": 0, "S²": 0.0, "highest_filled_level_eV": -4.47, "starts_tried": 7}, {"distance_Å": 0.7, "screening": 0.0232, "electrons": "24 σ, 20 π, 4 δ", "spin": 0, "S²": 0.0, "highest_filled_level_eV": -4.31, "starts_tried": 8}, {"distance_Å": 0.8, "screening": 0.0145, "electrons": "24 σ, 20 π, 4 δ", "spin": 0, "S²": 0.0, "highest_filled_level_eV": -4.12, "starts_tried": 8}, {"distance_Å": 0.9, "screening": 0.00918, "electrons": "24 σ, 20 π, 4 δ", "spin": 0, "S²": 0.0, "highest_filled_level_eV": -4.03, "starts_tried": 8}, {"distance_Å": 1.0, "screening": 0.00571, "electrons": "24 σ, 20 π, 4 δ", "spin": 0, "S²": 0.0, "highest_filled_level_eV": -3.97, "starts_tried": 8}, {"distance_Å": 1.1, "screening": 0.00336, "electrons": "24 σ, 20 π, 4 δ", "spin": 0, "S²": 0.0, "highest_filled_level_eV": -3.97, "starts_tried": 8}, {"distance_Å": 1.2, "screening": 0.00183, "electrons": "24 σ, 20 π, 4 δ", "spin": 0, "S²": 0.18, "highest_filled_level_eV": -4.06, "next_configuration_eV": 0.96, "starts_tried": 20}, {"distance_Å": 1.3, "screening": 0.000896, "electrons": "24 σ, 20 π, 4 δ", "spin": 0, "S²": 0.19, "highest_filled_level_eV": -4.15, "next_configuration_eV": 1.0, "starts_tried": 20}, {"distance_Å": 1.4, "screening": 0.0004, "electrons": "24 σ, 20 π, 4 δ", "spin": 0, "S²": 0.39, "highest_filled_level_eV": -4.3, "spin_in_other_methods": {"MP2": 2}, "starts_tried": 24}, {"distance_Å": 1.5, "screening": 0.000152, "electrons": "24 σ, 20 π, 4 δ", "spin": 0, "S²": 1.29, "highest_filled_level_eV": -4.44, "starts_tried": 27}, {"distance_Å": 1.6, "screening": 2.37e-05, "electrons": "24 σ, 20 π, 4 δ", "spin": 0, "S²": 2.04, "highest_filled_level_eV": -4.57, "starts_tried": 30}, {"distance_Å": 1.8, "screening": -8.72e-05, "electrons": "24 σ, 20 π, 4 δ", "spin": 0, "S²": 3.28, "highest_filled_level_eV": -4.44, "starts_tried": 46}]}, "convergence_with_the_basis": [{"distance_Å": 0.35, "r²SCAN_eV": {"double_zeta": 2863.1, "triple_zeta": 2815.5, "quadruple_zeta": 2814.2}, "triple_over_quadruple_in_%": 0.0}, {"distance_Å": 0.7, "r²SCAN_eV": {"double_zeta": 285.5, "triple_zeta": 275.3, "quadruple_zeta": 274.6}, "triple_over_quadruple_in_%": 0.2}, {"distance_Å": 1.1, "r²SCAN_eV": {"double_zeta": 25.97, "triple_zeta": 25.36, "quadruple_zeta": 25.29}, "triple_over_quadruple_in_%": 0.3}, {"distance_Å": 1.4, "r²SCAN_eV": {"double_zeta": 2.365, "triple_zeta": 2.372, "quadruple_zeta": 2.371}, "triple_over_quadruple_in_%": 0.0}], "against_VASP": {"about": "How close VASP's PAW files can come. These are other runs than those above: r²SCAN without spin and with Fermi smearing of 0.3 eV, for the pair and its atoms, so that both codes treat spin and occupations alike. The values are free energies. VASP had its PBE-made files, a cubic box of 11 Å and the stated cutoff. Its error is against PySCF with all electrons, and includes those of its frozen cores, its overlapping spheres, its cutoff and its box, and that of PySCF's basis. The box's reached 3.5% in tests with Cs, at 3 eV. VASP's error is given as a percentage only where the all-electron repulsion is over 3 eV. A null is a run that didn't converge or finish, as VASP's may not where its spheres overlap far.", "values": [{"distance_Å": 0.8, "all_electrons_eV": 141.1, "VASP_eV": {"Cr at 400 eV": 60.0, "Cr_pv at 400 eV": 180.7, "Cr_sv_GW at 900 eV": 250.0}, "error_in_%": {"Cr at 400 eV": -57.5, "Cr_pv at 400 eV": 28.1, "Cr_sv_GW at 900 eV": 77.2}}, {"distance_Å": 0.9, "all_electrons_eV": 75.34, "VASP_eV": {"Cr at 400 eV": 28.15, "Cr_pv at 400 eV": 89.24, "Cr_sv_GW at 900 eV": 126.2}, "error_in_%": {"Cr at 400 eV": -62.6, "Cr_pv at 400 eV": 18.5, "Cr_sv_GW at 900 eV": 67.5}}, {"distance_Å": 1.0, "all_electrons_eV": 38.1, "VASP_eV": {"Cr at 400 eV": 9.732, "Cr_pv at 400 eV": 40.83, "Cr_sv_GW at 900 eV": 58.38}, "error_in_%": {"Cr at 400 eV": -74.5, "Cr_pv at 400 eV": 7.2, "Cr_sv_GW at 900 eV": 53.2}}, {"distance_Å": 1.1, "all_electrons_eV": 16.11, "VASP_eV": {"Cr at 400 eV": -0.251, "Cr_pv at 400 eV": 16.28, "Cr_sv_GW at 900 eV": 23.51}, "error_in_%": {"Cr at 400 eV": -101.6, "Cr_pv at 400 eV": 1.1, "Cr_sv_GW at 900 eV": 46.0}}, {"distance_Å": 1.2, "all_electrons_eV": 3.373, "VASP_eV": {"Cr at 400 eV": -5.37, "Cr_pv at 400 eV": 4.018, "Cr_sv_GW at 900 eV": 6.005}, "error_in_%": {"Cr at 400 eV": -259.2, "Cr_pv at 400 eV": 19.1, "Cr_sv_GW at 900 eV": 78.1}}, {"distance_Å": 1.3, "all_electrons_eV": -3.517, "VASP_eV": {"Cr at 400 eV": -7.873, "Cr_pv at 400 eV": -2.052, "Cr_sv_GW at 900 eV": -2.617}}, {"distance_Å": 1.4, "all_electrons_eV": -6.843, "VASP_eV": {"Cr at 400 eV": -8.914, "Cr_pv at 400 eV": -4.917, "Cr_sv_GW at 900 eV": -6.529}}, {"distance_Å": 1.5, "all_electrons_eV": -8.113, "VASP_eV": {"Cr at 400 eV": -9.071, "Cr_pv at 400 eV": -6.273, "Cr_sv_GW at 900 eV": -7.976}}, {"distance_Å": 1.6, "all_electrons_eV": -8.278, "VASP_eV": {"Cr at 400 eV": -8.737, "Cr_pv at 400 eV": -6.888, "Cr_sv_GW at 900 eV": -8.191}}, {"distance_Å": 1.8, "all_electrons_eV": -7.28, "VASP_eV": {"Cr at 400 eV": -7.463, "Cr_pv at 400 eV": -6.768, "Cr_sv_GW at 900 eV": -7.215}}, {"distance_Å": 2.0, "all_electrons_eV": -5.873, "VASP_eV": {"Cr at 400 eV": -5.99, "Cr_pv at 400 eV": -5.669, "Cr_sv_GW at 900 eV": -5.811}}]}, "notes_on_the_results": {"doubts": ["At 1.2, 1.3, 1.4 Å a coupled-cluster amplitude is over 0.25, so one determinant describes the pair poorly, and MP2 and CCSD(T) are less sure there.", "At 1, 1.1, 1.2, 1.3, 1.4, 1.5, 1.6, 1.8 Å MP2 is over 1.5 eV and over 10% from CCSD(T), so its second order isn't enough there."]}, "run_times": ["a free atom's levels in PySCF, in r²SCAN and then Hartree–Fock, to choose its frozen core (1 atoms): 7 s on 16 vCPUs (AMD EPYC).", "all-electron runs of a free atom in PySCF: a search of its configurations in r²SCAN, and then LDA, PBE0, ωB97M-V, Hartree–Fock, MP2 and CCSD(T) (1 atoms): 36 s on 16 vCPUs (AMD EPYC).", "all-electron runs of the pair at each distance in PySCF: a search of its configurations in r²SCAN, and then LDA, PBE0, ωB97M-V, Hartree–Fock, MP2 and CCSD(T) (2 atoms): 4,748 s on 32 vCPUs (Intel Xeon).", "a search of the pair's configurations, in all-electron Hartree–Fock in PySCF (2 atoms): 413 s on 16 vCPUs (AMD EPYC).", "all-electron runs of a free atom in PySCF, from each high-spin filling of its s and d orbitals: r²SCAN, LDA, PBE0, ωB97M-V, Hartree–Fock, MP2 and CCSD(T) (1 atoms): 90 s on 16 vCPUs (AMD EPYC).", "all-electron r²SCAN single points without spin in PySCF, of the pair and its atoms (2 atoms): 156 s on 16 vCPUs (AMD EPYC)."]}